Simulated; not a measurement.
{"formula": "Au2BiP2", "space_group": "C2/m", "property": "electric field gradients and quadrupole couplings", "method": {"name": "r²SCAN", "program": "dft", "known_error": "These runs use's own PAW data, which differ from the ground state's."}, "notes": ["Spin–orbit coupling is left out, which can move the gradients at and beside Au and Bi. In our tests it moved some heavy elements' by next to nothing, and Bi's in Bi₂Se₃ by over half.", "The remaining notes are on the crystal's structure and ground state.", "Without spin–orbit coupling, the gap in r²SCAN of a compound of Pb, Bi or Po can be far wider than the real one, as it is in PbTe and Bi₂Te₃."], "caution": "Some of these results are doubtful; see the notes after them.", "structure": {"cell": {"a": 6.16, "b": 15.53, "c": 5.036, "beta": 112}, "sites": [["Au", "4e", 0.25, 0.25, 0], ["Au", "4h", 0, 0.1387, 0.5], ["Bi", "4i", 0.2525, 0, 0.9827], ["P", "8j", 0.1807, 0.3623, 0.6617]], "relaxed_in": "r²SCAN", "starting_structure": "a calculated one, made by putting other elements into a structure from the Materials Project or the Crystallography Open Database and relaxing it with the learned potential PET-OMat"}, "values": {"sites": {"Au1": {"Vzz_1e21_V_per_m2": -46.7, "asymmetry": 0.08, "isotope": "197Au", "quadrupole_coupling_size_MHz": 618, "highest_NQR_line_MHz": 309}, "Au2": {"Vzz_1e21_V_per_m2": -43.7, "asymmetry": 0.01, "isotope": "197Au", "quadrupole_coupling_size_MHz": 578, "highest_NQR_line_MHz": 289}, "Bi": {"Vzz_1e21_V_per_m2": -37.0, "asymmetry": 0.71, "Vzz_axis": "towards a neighbouring Bi", "isotope": "209Bi", "quadrupole_coupling_size_MHz": 378, "highest_NQR_line_MHz": 60.3}, "P": {"Vzz_1e21_V_per_m2": 5.08, "asymmetry": 0.98}}}, "ground_state": {"method": "r²SCAN", "program": "dft", "energy_above_hull_meV_per_atom": 21, "magnetic_order": "none"}, "notes_on_the_results": {"notes": ["The gradients are for atoms at rest. Vzz is the tensor's principal value of largest size. A coupling is the size of eQVzz/h, for the isotope's tabulated quadrupole moment Q (Stone, IAEA, INDC(NDS)-0833, 2021, and for Bi arXiv:2503.19488). A site's number counts its element's sites in the structure's order.", "By Löwdin's projections in the DFT code, Bi's p orbital along the axis of Vzz holds 1.04 electrons, and the two across it 0.93 each on average. These counts move charge from anions to cations, so they compare only between sites with like neighbours, and to about 0.03 electron. In our tests an imbalance of under 0.2 electron followed the gradient poorly.", "The gradient at Au1 and Au2 is less sure than the known error says. Those of linear gold(I) were 11 to 38% too small, and those of square-planar gold(III) up to 1.9 mm/s off, most of all where the measured one is near zero.", "Where the asymmetry is near 1, Vzz's sign and axis say little.", "The remaining notes are on the crystal's structure and ground state.", "The crystal lies 21 meV per atom above another structure of this formula, one built by analogy with a form of Au₂PbP₂, in space group Cmcm."]}, "run_times": {"this_property": ["r²SCAN single point with electric field gradients (10 atoms, 384 k-points): 79 s on 4 vCPUs (Intel Xeon).", "r²SCAN single point (10 atoms, 384 k-points): 16 s on 16 vCPUs (AMD EPYC).", "Together these used 9.5 vCPU-minutes."]}}